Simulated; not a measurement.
{"formula": "Ta2S", "space_group": "Pbcm", "property": "relaxed structure and formation energy", "method": {"name": "r²SCAN", "program": "dft", "known_error": "On compounds other than oxides and halides in our tests, it missed measured formation enthalpies by 0.06 eV per atom and volumes by 1.6% on average. Its competing phases and elements may have used one too. Put on one zero, their energies agreed within 0.13 meV per atom in nine of ten, but about one magnetic run in fifty ended in another state."}, "notes": ["A learned potential took the relaxation's first steps, and DFT finished it. No distortion of lower symmetry was looked for, except any that an order of spins or orbitals brings, so the crystal may be unstable against one.", "The values with spin–orbit coupling rest on a further run, with no atom moved. All the others leave it out.", "The hull is built from a list of measured and predicted phases of these elements, in the same method. Most of those were relaxed by a learned potential and then loosely by DFT, which in a few left the potential's cell as it was.", "In our tests the cohesive energies of 22 transition metals missed by 0.4 eV per atom on average, and a compound carries its elements' errors in proportion.", "The states at the Fermi level are averaged over about 0.1 eV.", "A label such as Ta1 counts that element's sites, in the structure's order.", "The formation energy is relative to bcc Ta and orthorhombic S₈."], "values": {"formation_energy_eV_per_atom": -0.708, "energy_above_hull_meV_per_atom": 27, "cohesive_energy_eV_per_atom": 7.0, "band_gap_eV": 0.0, "states_at_fermi_level_per_eV_per_atom": 0.33, "unenhanced_sommerfeld_coefficient_mJ_per_K2_per_mol_of_atoms": 0.77, "density_g_per_cm3": 12.41, "volume_Å3_per_atom": 17.58, "magnetic_order": "none", "formation_energy_with_spin_orbit_eV_per_atom": -0.712, "band_gap_with_spin_orbit_eV": 0.0, "states_at_fermi_level_with_spin_orbit_per_eV_per_atom": 0.35, "dimensions_of_bonding": 3, "is_polar": false, "nearest_neighbours_Å": {"Ta–S": 2.43, "Ta–Ta": 2.81}, "neighbours": {"Ta1": "12 Ta at 2.81 to 2.97 Å [icosahedron]", "Ta2": "2 S at 2.43 Å (144° apart) and 12 Ta at 2.91 to 3.58 Å", "Ta3": "3 S (1 at 2.45, 1 at 2.50 and 1 at 2.58 Å) and 10 Ta at 2.84 to 3.32 Å", "Ta4": "3 S (1 at 2.45, 1 at 2.52 and 1 at 2.61 Å) and 9 Ta at 2.90 to 3.32 Å", "S1": "6 Ta (2 at 2.50, 2 at 2.58 and 2 at 2.61 Å)", "S2": "4 Ta (1 at 2.43, 2 at 2.45 and 1 at 2.52 Å)"}, "lowest_mixture_of_other_formulas": [{"formula": "Ta3S2", "space_group": "Aem2", "share_of_atoms": 0.741, "formation_energy_eV_per_atom": -0.88, "structure_is_from": "the Materials Project"}, {"formula": "Ta6S", "space_group": "P-1", "share_of_atoms": 0.259, "formation_energy_eV_per_atom": -0.322, "structure_is_from": "the Materials Project"}], "energy_above_that_mixture_meV_per_atom": 27}, "measured": ["Measured at an unlisted temperature: a = 7.379 Å, b = 5.574 Å and c = 15.190 Å (Franzen and Smeggil, Acta Crystallographica B 25, 1736, 1969; COD 2106954). The relaxed volume is 1.3% larger. In the measured cell, the relaxed fractional coordinates put every atom within 0.08 Å of its measured place.", "Measured: volume 17.35 Å³/atom (diffraction)."], "structure": {"cell": {"a": 7.387, "b": 5.616, "c": 15.252}, "sites": [["Ta", "4d", 0.0088, 0.1329, 0.25], ["Ta", "4d", 0.3498, 0.8718, 0.25], ["Ta", "8e", 0.0956, 0.6045, 0.5908], ["Ta", "8e", 0.2822, 0.1043, 0.6544], ["S", "4c", 0.1778, 0.25, 0], ["S", "8e", 0.4126, 0.7334, 0.5982]], "relaxed_in": "r²SCAN", "before_relaxation": {"source": "a measured one from the Crystallography Open Database", "space_group": "Pbcm", "cell": {"a": 7.379, "b": 5.574, "c": 15.19}, "sites": [["Ta", "4d", 0.0093, 0.1307, 0.25], ["Ta", "4d", 0.3526, 0.8742, 0.25], ["Ta", "8e", 0.0966, 0.6067, 0.5901], ["Ta", "8e", 0.2843, 0.1055, 0.6542], ["S", "4c", 0.1834, 0.25, 0], ["S", "8e", 0.4092, 0.7276, 0.5939]]}}, "notes_on_the_results": {"notes": ["Through its 2 S, Ta2 shares corners with 6 Ta (Ta–S–Ta 77 to 78°). Through its 3 S, Ta3 shares an edge with 1 Ta, and corners with 11 Ta (Ta–S–Ta 69 to 152°). Through its 3 S, Ta4 shares corners with 11 Ta (Ta–S–Ta 69 to 146°).", "An estimate puts this formula's other structure higher. It rests on a stored DFT result in the DFT code's r²SCAN+rVV10, shifted by a fit to the scale of the DFT code's r²SCAN. Only the shift depends on a structure that a learned potential relaxed. The nearest is in space group P4/nmm, and is estimated to lie about 25 meV per atom higher.", "The relaxed crystal is itself among the listed phases, one from the Materials Project, and the Materials Project or the COD lists a sample in its space group.", "No lower state came from starting with parallel spins."]}, "run_times": {"relaxation_and_ground_state": ["The learned potential PET-MAD, first guess at the structure, which DFT may not use (36 atoms): 97 s on 4 vCPUs (AMD EPYC).", "r²SCAN single point, 2 runs (36 atoms, spin-polarised): 52 s (18 k-points) and 53 s (60 k-points, light settings) on 4 vCPUs.", "r²SCAN single point, 3 runs (36 atoms): from 10 s (60 k-points, light settings) to 22 s (60 k-points, spin-polarised, light settings) on 16 vCPUs (AMD EPYC), summing to 53 s.", "r²SCAN relaxation (36 atoms, 64 k-points, 7 steps): 36 s on 16 vCPUs (AMD EPYC).", "r²SCAN single point with band energies (36 atoms, 80 k-points, bands at 102 k-points): 4 s on one H100 GPU.", "r²SCAN single point with density of states (36 atoms, 40 k-points, 320-point k-mesh for the density of states): 3 s on one H100 GPU.", "r²SCAN+SOC single point with density of states (36 atoms, 40 k-points, 320-point k-mesh for the density of states): 4.7 min on 16 vCPUs (Intel Xeon).", "Together these used 1.9 vCPU-hours and 7 s of an H100."]}}